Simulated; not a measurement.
{"formula": "Li3DySb2", "space_group": "P-3m1", "property": "point defect", "of": {"defect": "Mg on Dy's site"}, "method": {"name": "r²SCAN supercell at one k-point, searched from several starting structures in PBEsol, corrected for its size, and set against HSE06's band edges", "program": "VASP 6.6.1, with our DFT code for the band edges and the permittivity, and pydefect 0.10.1 for the correction", "known_error": "Twenty-four acceptors' levels were 0.26 eV from measured ones on average, and mostly too deep; formation energies were 0.5 eV off for Schottky and Frenkel pairs, nearly all in halides, and a like calculation of neutral oxygen vacancies was 0.8 eV off; those tests had no host whose gap r²SCAN closes."}, "notes": ["Charges from +1 to −1 were calculated, in a supercell of 54 atoms whose images lie 10.6 Å apart. There, at one mean-value k-point, away from Γ, VASP relaxed eight defect structures with PBEsol, and then, with r²SCAN, the best at each charge that the defect held. A relaxation stops, often at its first step in the second functional, once it is predicted to gain under 4 meV more in the first or 8 meV in the second, and that gain is counted. One that runs out of steps may have up to 50 meV left. The size correction (after Kumagai and Oba) uses a static permittivity of 24 to 28 by axis, from our DFT code's perturbation theory with r²SCAN. That functional gives this crystal next to no gap, so the permittivity is a rough one, from a coarse k-mesh that avoids the points of high symmetry.", "The remaining notes are on the crystal's structure and ground state.", "Dy is calculated as trivalent, with its 4f electrons held in the core, so their moment and levels are left out. Its PAW file is pslibrary's, regenerated with an added f projector that was set by agreement with VASP.", "The ground state's values with spin–orbit coupling are our DFT code's without it, plus the changes that VASP finds in r²SCAN, since our DFT code can't add it with our PAW files that hold 4f electrons in the core."], "caution": "Some of these results are doubtful; see the notes after them.", "structure": {"cell": {"a": 4.527, "c": 7.172}, "sites": [["Li", "1a", 0, 0, 0], ["Li", "2d", "1/3", "2/3", 0.1475], ["Dy", "1b", 0, 0, 0.5], ["Sb", "2d", "1/3", "2/3", 0.7479]], "relaxed_in": "r²SCAN", "starting_structure": "a calculated one from the Materials Project"}, "values": {"host_band_gap_eV": 0.12, "stable_charges": [0, -1], "transition_levels": [{"charges": "0/-1", "above_valence_band_eV": 0.01, "below_conduction_band_eV": 0.12, "kind": "shallow acceptor"}], "formation_energy_with_fermi_level_at_valence_band_top_eV": {"0": 0.5, "-1": 0.5}, "formation_energy_with_fermi_level_in_mid_gap_eV": 0.44, "growth_for_these_energies": {"favours_the_defect": "most", "chemical_potentials_from_elements_at_0_K_eV": {"Mg": -1.08, "Dy": -2.8}, "in_equilibrium_with": ["solid Li₂Sb from the Materials Project", "solid LiMgSb from the Materials Project"]}}, "ground_state": {"method": "r²SCAN", "program": "our DFT code", "energy_above_hull_meV_per_atom": 0, "magnetic_order_without_4f_moments": "none"}, "notes_on_the_results": {"notes": ["Aligned by the mean electrostatic potential, HSE06's valence-band top lies 0.13 eV below r²SCAN's, and its conduction-band bottom 0.01 eV below r²SCAN's, whose gap is 0.01 eV with the supercell's settings. Since its bands meet or nearly do, r²SCAN's edges needn't be the same states as HSE06's, so whatever rests on them is rough. Spin–orbit coupling is left out, and may narrow that gap by up to a few tenths of an eV. The 4f electrons of Dy are held in the core, so any band edge, level or trapping that they would bring is left out. Unless it is said below, a deep level stays put while those edges move, so its depth changes by that edge's shift.", "The level (0/−1) is shallow: no deeper state of its hole was found by a search that began in PBEsol, and a hydrogen-like model with a calculated band mass of 0.23 free-electron masses binds it by under 0.01 eV.", "At a charge of −1, it has 6 Sb at 3.15 Å and 8 Li at 3.48 to 3.62 Å, where Dy had 6 Sb at 3.16 Å and 8 Li at 3.59 to 3.64 Å.", "With so narrow a gap in r²SCAN the bands are far from parabolic, so the band mass is rough, and so is a shallow level's depth. Only the nearest neighbours are listed, so longer bonds may be left out.", "The remaining notes are on the crystal's structure and ground state.", "The ground state's bands, in r²SCAN, touch or overlap only slightly, and that functional can close a real gap."]}, "run_times": {"this_property": ["Our DFT code, r²SCAN single point, 2 runs (6 atoms): 6 s (100 k-points) and 8 s (384 k-points) on 4 vCPUs (AMD EPYC).", "Our DFT code, HSE06 single point with band energies (6 atoms, 144 k-points, bands at 1 k-point): 38 s on 16 vCPUs (AMD EPYC).", "Our DFT code, r²SCAN single point with band energies (6 atoms, 196 k-points, bands at 4 k-points): 7 s on 4 vCPUs (AMD EPYC).", "Our DFT code, r²SCAN DFPT permittivity and Born charges with their ground state (6 atoms, 75 k-points): 1.8 min on 4 vCPUs (AMD EPYC).", "Our DFT code, r²SCAN DFPT Γ-point phonons with their ground state (6 atoms, 75 k-points): 4.2 min on 4 vCPUs (AMD EPYC).", "pydefect, finite-size charge corrections, 7 runs: 2 to 3 s each on 4 vCPUs, summing to 17 s.", "Its runs, timed or not, include those on the perfect crystal, and any on an element, but not those behind its hull of competing phases."]}}